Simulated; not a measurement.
{"material": "amorphous SiO₂/largely crystalline HfO₂ with an oxide layer of 75% V and 25% Tc", "family": "dipole layers between amorphous silica and largely crystalline hafnia", "design": {"dopant": "Tc", "codopant": "V", "share": 75}, "added_cations_1e14_per_cm2": {"Tc": 1.81, "V": 5.44}, "method": "Learned potentials made this structure. NEP89 quenched the two films, and PET-MAD relaxed them, and then, with every mass set to 25 u, melted the middle of the stack at 5000 K, held it at 3200 K for 4.5 ps, cooled it to 1400 K in 9 ps and then to 100 K, and relaxed it. r²SCAN at 500 eV (PAW, Γ point, dipole correction) then relaxed it for up to 12 steps, towards 0.12 eV/Å. Atoms tagged 0 stayed where the potentials put them, and those tagged 2 moved as one body. The undoped stacks' and crystalline oxides' values were calculated beforehand in the DFT code, with the same PAW files. A threshold shift is the vacuum step of a blank, which is the same stack with a layer of HfO₂, less this stack's. In trials with Tc alone, no chain of bonds joined the silica to the hafnia in 8 of 11 cells. The shift of such a cell is that of two separate faces with the oxide between them, and not of a bonded gate stack.", "check_against_measurements": "This method missed its check: for six elements, differences between mean shifts were 0.32 V off, where 0.25 was allowed and predicting no change gives 0.44. That supports a large change's direction, and not its size. The other quantities are unchecked. No measured shift was compared for Tc. No measured shift was compared for V.", "limits": "There is no silicon channel, gate metal or fixed charge, and the layer was put at the interface by hand. The potentials have no explicit long-range electrostatics. PET-MAD's energies favour large dipoles more than r²SCAN's do, so it probably exaggerates differences between layers. The slab's free faces can set its gap. The melt's height is fixed by an assumed volume for each oxide, which the added thickness mostly repeats.", "note": "This is one small glass. Its step scatters from glass to glass by 0.6 to 1.2 V, depending on the layer, so only the mean of many is a prediction. A state's shares are as the DFT code divides it among the atoms, and another division would give other shares.", "zero_of_the_shifts": "The blank only adds HfO₂ to HfO₂, which should shift nothing, yet its vacuum step lies 0.26 ± 0.05 V from that of the stack with no layer, for an unknown cause. So the zero of these shifts is unsure by about that much, and those from the blank were mostly more negative than the measured ones. This layer's mean shift is negative from the blank and positive from the stack with no layer, so the calculation doesn't show which way it moves a threshold.", "r2SCAN": {"vacuum_step_hafnia_less_silica_eV": -2.808, "slab_gap_eV": 2.022, "highest_filled_state_shares": {"O": 0.96, "Si": 0.02, "Hf": 0.0, "V": 0.01, "Tc": 0.0}, "lowest_empty_state_shares": {"O": 0.5, "Si": 0.01, "Hf": 0.01, "V": 0.01, "Tc": 0.48}, "threshold_shift_V": 1.792, "largest_force_left_eV_per_angstrom": 0.079, "dopants": {"Tc": {"effective_coordination_number": 3.77, "oxygen_bond_angstrom": 1.705, "share_of_its_oxygens_on_Si": 0.12, "share_of_its_oxygens_on_Hf": 0.12}, "V": {"effective_coordination_number": 3.64, "oxygen_bond_angstrom": 1.711, "share_of_its_oxygens_on_Si": 0.17, "share_of_its_oxygens_on_Hf": 0.48}}, "Si_O_Si_bridges": 43, "oxygens_on_one_Si": 10, "O_O_bonds": 0}, "structure_from_the_learned_potentials": {"cell_angstrom": [10.5, 10.5, 31.0], "elements": "O Si O O O Si Si Si Si O O Si O O O O Si O O O O O O Si O Si O O O O O Si O O O O Si O O Si O O Si O Si Si O O O Si Si Si Si O Si Si O Si O O O Si Si O O O O O O O O O O Hf O O O Hf Hf Hf O O O Hf O O O O Hf Hf Hf Hf O Hf Hf O O O O O Hf Hf O O O Hf Hf Hf O O O O O O O Hf O O O O O O O Hf O O Hf Hf Hf O O Hf O O O O Hf O O O O O O Hf O O O V O O V Tc O O V V O O O O O O O O O O O O O V Tc V O O", "tags": "100111011111110000011000110101110111101010111000010100011101000001110001222211122121211111112122112221212221222211121112211212122111221122112212111111111111111111111111111111", "positions_angstrom": [[4.423, 9.227, 11.98], [4.524, 10.298, 5.991], [1.972, 4.996, 6.537], [3.235, 10.47, 9.94], [1.313, 4.772, 11.256], [4.993, 2.643, 11.871], [3.104, 3.962, 7.107], [5.99, 6.223, 11.292], [5.872, 9.126, 11.235], [0.764, 8.215, 10.697], [9.218, 3.485, 15.821], [0.667, 9.106, 12.064], [4.248, 1.226, 11.99], [9.017, 3.811, 11.271], [4.598, 0.019, 7.629], [3.506, 0.895, 5.328], [0.924, 6.164, 7.002], [7.426, 4.479, 6.384], [9.435, 8.549, 8.701], [2.704, 9.581, 14.952], [6.986, 10.159, 11.763], [1.912, 10.171, 6.932], [0.801, 6.593, 8.571], [9.848, 1.529, 6.335], [6.602, 0.985, 16.843], [6.795, 1.859, 18.226], [3.828, 8.836, 5.767], [8.712, 1.507, 12.36], [4.62, 3.964, 6.44], [4.761, 3.383, 13.284], [2.307, 2.742, 12.748], [10.36, 7.467, 9.567], [3.237, 8.404, 8.285], [6.581, 2.586, 11.575], [5.573, 5.822, 12.771], [3.459, 5.532, 14.178], [3.39, 10.436, 11.562], [7.57, 10.186, 7.584], [8.329, 2.258, 18.415], [2.565, 8.672, 6.811], [9.662, 9.682, 12.077], [9.697, 3.078, 6.742], [7.999, 2.961, 12.302], [6.563, 7.701, 11.411], [4.892, 4.874, 13.856], [2.15, 1.126, 6.21], [9.974, 0.565, 7.648], [9.91, 5.659, 6.618], [6.497, 2.114, 6.971], [4.682, 4.551, 9.466], [7.138, 0.727, 6.4], [8.512, 0.161, 11.515], [8.919, 4.444, 7.09], [8.658, 4.427, 8.708], [4.135, 9.626, 8.914], [8.618, 4.991, 10.217], [5.52, 9.237, 9.648], [2.596, 5.582, 15.543], [6.092, 4.233, 8.586], [1.889, 10.192, 12.107], [2.488, 2.455, 7.106], [8.942, 10.105, 8.466], [6.124, 3.7, 7.043], [1.508, 7.546, 6.328], [8.492, 1.073, 5.556], [4.807, 6.002, 10.195], [8.704, 0.292, 9.909], [9.416, 6.39, 10.32], [3.309, 4.565, 8.572], [6.03, 0.002, 5.455], [0.724, 1.404, 5.478], [4.397, 3.434, 10.592], [3.495, 2.688, 23.854], [5.245, 3.804, 24.136], [10.498, 5.214, 23.654], [5.238, 5.175, 25.605], [10.327, 3.297, 13.362], [6.938, 0.049, 21.467], [7.19, 5.174, 21.614], [6.998, 1.221, 25.245], [6.996, 10.464, 23.663], [10.398, 8.321, 20.709], [1.744, 10.425, 25.617], [1.956, 2.396, 19.343], [6.993, 7.938, 23.846], [5.323, 9.263, 21.996], [8.61, 9.321, 22.029], [10.452, 6.074, 17.308], [2.032, 7.982, 20.424], [3.753, 10.497, 21.554], [10.275, 10.321, 21.282], [0.139, 5.52, 21.587], [3.484, 5.215, 23.654], [5.141, 2.762, 20.399], [8.749, 3.803, 24.139], [8.742, 5.178, 25.606], [3.687, 9.215, 20.005], [3.855, 6.856, 20.6], [8.751, 10.425, 25.615], [5.246, 10.426, 25.619], [5.243, 9.056, 24.146], [3.261, 5.218, 21.522], [3.492, 10.464, 23.662], [3.487, 1.442, 20.215], [10.498, 2.688, 23.856], [3.489, 6.466, 25.239], [1.746, 3.805, 24.142], [8.995, 2.805, 20.209], [10.497, 10.466, 23.658], [10.492, 7.94, 23.849], [5.249, 2.368, 25.665], [1.738, 7.618, 25.669], [7.049, 3.651, 20.324], [3.472, 3.904, 19.943], [5.358, 9.073, 17.742], [3.497, 1.219, 25.245], [10.069, 10.27, 19.129], [0.422, 1.874, 20.472], [8.63, 1.186, 21.347], [1.748, 2.368, 25.672], [5.243, 7.616, 25.667], [7.142, 5.28, 10.743], [5.59, 3.008, 18.209], [6.99, 6.468, 25.235], [1.792, 9.697, 21.779], [6.988, 5.214, 23.65], [5.344, 7.942, 19.666], [8.744, 9.056, 24.142], [10.498, 1.217, 25.246], [8.915, 3.994, 22.036], [1.735, 6.714, 22.065], [5.436, 4.898, 17.289], [7.0, 2.689, 23.852], [8.739, 7.618, 25.666], [5.356, 1.383, 21.902], [1.609, 4.075, 21.971], [1.741, 9.056, 24.142], [3.491, 7.939, 23.855], [1.8, 0.844, 18.096], [5.169, 4.296, 21.941], [1.742, 5.176, 25.616], [8.747, 2.369, 25.672], [1.224, 3.717, 18.021], [10.491, 6.47, 25.239], [9.831, 4.636, 19.784], [1.575, 8.625, 18.526], [0.362, 9.478, 16.3], [0.76, 9.967, 17.94], [5.46, 6.503, 18.361], [7.402, 4.823, 16.998], [0.483, 5.197, 18.496], [0.957, 3.254, 11.9], [7.945, 8.946, 16.743], [0.882, 1.869, 15.509], [0.256, 3.263, 15.091], [7.866, 4.625, 15.302], [2.073, 7.117, 15.746], [1.427, 6.042, 19.752], [8.841, 6.501, 21.718], [7.663, 3.682, 13.691], [0.69, 2.134, 10.665], [1.313, 4.641, 15.322], [5.905, 9.382, 15.017], [8.719, 7.218, 19.057], [6.309, 1.09, 19.596], [0.794, 8.317, 13.492], [6.656, 6.879, 20.816], [7.146, 9.109, 19.977], [5.784, 4.858, 15.219], [8.475, 7.845, 20.471], [6.461, 9.677, 16.558], [1.465, 8.629, 15.106], [8.482, 6.005, 14.861], [3.506, 5.097, 16.773]]}, "structure_after_r2SCAN": {"cell_angstrom": [10.5, 10.5, 31.0], "elements": "O Si O O O Si Si Si Si O O Si O O O O Si O O O O O O Si O Si O O O O O Si O O O O Si O O Si O O Si O Si Si O O O Si Si Si Si O Si Si O Si O O O Si Si O O O O O O O O O O Hf O O O Hf Hf Hf O O O Hf O O O O Hf Hf Hf Hf O Hf Hf O O O O O Hf Hf O O O Hf Hf Hf O O O O O O O Hf O O O O O O O Hf O O Hf Hf Hf O O Hf O O O O Hf O O O O O O Hf O O O V O O V Tc O O V V O O O O O O O O O O O O O V Tc V O O", "tags": "100111011111110000011000110101110111101010111000010100011101000001110001222211122121211111112122112221212221222211121112211212122111221122112212111111111111111111111111111111", "positions_angstrom": [[4.456, 9.141, 11.982], [4.524, 10.298, 5.991], [1.972, 4.996, 6.537], [3.238, 10.43, 9.981], [0.922, 4.613, 10.585], [4.979, 2.536, 11.823], [3.104, 3.962, 7.107], [5.992, 6.132, 11.357], [5.894, 9.049, 11.213], [0.75, 8.126, 10.724], [9.289, 2.996, 15.636], [0.677, 8.992, 12.096], [4.211, 1.145, 12.073], [9.008, 3.678, 11.188], [4.598, 0.019, 7.629], [3.506, 0.895, 5.328], [0.924, 6.164, 7.002], [7.426, 4.479, 6.384], [9.435, 8.549, 8.701], [2.616, 9.262, 15.152], [7.021, 10.044, 11.788], [1.912, 10.171, 6.932], [0.801, 6.593, 8.571], [9.848, 1.529, 6.335], [6.469, 0.426, 16.96], [6.664, 1.343, 18.322], [3.828, 8.836, 5.767], [8.735, 1.418, 12.378], [4.62, 3.964, 6.44], [4.806, 3.348, 13.206], [2.4, 3.015, 12.145], [10.331, 7.44, 9.558], [3.237, 8.404, 8.285], [6.573, 2.42, 11.539], [5.601, 5.837, 12.879], [3.471, 5.365, 14.252], [3.403, 10.338, 11.596], [7.57, 10.186, 7.584], [8.208, 1.705, 18.53], [2.565, 8.672, 6.811], [9.69, 9.607, 12.13], [9.697, 3.078, 6.742], [7.982, 2.841, 12.224], [6.566, 7.612, 11.35], [4.931, 4.791, 13.883], [2.15, 1.126, 6.21], [9.974, 0.565, 7.648], [9.91, 5.659, 6.618], [6.497, 2.114, 6.971], [4.681, 4.478, 9.462], [7.138, 0.727, 6.4], [8.536, 0.065, 11.531], [8.919, 4.444, 7.09], [8.658, 4.427, 8.708], [4.135, 9.626, 8.914], [8.602, 4.955, 10.217], [5.525, 9.228, 9.643], [2.579, 5.273, 15.593], [6.092, 4.233, 8.586], [1.92, 10.049, 12.176], [2.488, 2.455, 7.106], [8.942, 10.105, 8.466], [6.124, 3.7, 7.043], [1.508, 7.546, 6.328], [8.492, 1.073, 5.556], [4.783, 5.865, 10.309], [8.708, 0.24, 9.934], [9.335, 6.392, 10.305], [3.309, 4.565, 8.572], [6.03, 0.002, 5.455], [0.724, 1.404, 5.478], [4.441, 3.256, 10.484], [3.364, 2.158, 23.953], [5.114, 3.274, 24.235], [10.367, 4.685, 23.753], [5.107, 4.645, 25.704], [10.5, 3.272, 13.156], [6.803, -0.495, 21.554], [7.06, 4.635, 21.714], [6.867, 0.692, 25.344], [6.865, 9.935, 23.762], [10.253, 7.772, 20.802], [1.613, 9.895, 25.716], [1.822, 1.85, 19.434], [6.861, 7.409, 23.945], [5.194, 8.728, 22.109], [8.474, 8.775, 22.121], [10.363, 5.527, 17.387], [1.913, 7.444, 20.491], [3.622, 9.953, 21.64], [10.142, 9.781, 21.359], [0.013, 4.98, 21.676], [3.352, 4.685, 23.753], [5.004, 2.225, 20.486], [8.618, 3.273, 24.237], [8.611, 4.648, 25.704], [3.583, 8.659, 20.109], [3.712, 6.263, 20.582], [8.619, 9.896, 25.714], [5.114, 9.896, 25.717], [5.112, 8.526, 24.244], [3.135, 4.679, 21.608], [3.361, 9.934, 23.76], [3.349, 0.887, 20.295], [10.366, 2.158, 23.955], [3.358, 5.936, 25.338], [1.615, 3.276, 24.241], [8.859, 2.253, 20.321], [10.366, 9.936, 23.756], [10.36, 7.41, 23.948], [5.118, 1.838, 25.764], [1.607, 7.089, 25.768], [6.922, 3.111, 20.434], [3.328, 3.351, 20.06], [5.174, 8.508, 17.824], [3.366, 0.689, 25.344], [9.902, 9.728, 19.229], [0.293, 1.319, 20.566], [8.494, 0.644, 21.465], [1.617, 1.838, 25.771], [5.112, 7.086, 25.766], [7.146, 5.157, 10.858], [5.455, 2.486, 18.311], [6.859, 5.939, 25.333], [1.656, 9.153, 21.865], [6.857, 4.684, 23.749], [5.243, 7.354, 19.727], [8.612, 8.526, 24.24], [10.366, 0.687, 25.344], [8.787, 3.453, 22.137], [1.622, 6.178, 22.143], [5.414, 4.387, 17.28], [6.868, 2.159, 23.95], [8.608, 7.088, 25.765], [5.221, 0.845, 21.988], [1.478, 3.539, 22.069], [1.61, 8.526, 24.241], [3.36, 7.409, 23.954], [1.615, 0.332, 18.164], [5.038, 3.761, 22.04], [1.611, 4.646, 25.715], [8.616, 1.839, 25.771], [1.172, 3.206, 18.106], [10.36, 5.94, 25.338], [9.714, 4.068, 19.878], [1.433, 8.108, 18.618], [0.204, 9.032, 16.385], [0.595, 9.443, 18.031], [5.54, 5.932, 18.436], [7.341, 3.972, 17.002], [0.364, 4.645, 18.582], [0.865, 3.199, 11.504], [7.73, 8.36, 16.776], [0.998, 1.509, 15.104], [0.335, 2.93, 14.864], [7.918, 4.189, 15.336], [1.952, 6.774, 15.809], [1.274, 5.509, 19.841], [8.714, 5.951, 21.813], [7.686, 3.585, 13.612], [0.58, 1.863, 10.519], [1.354, 4.264, 15.363], [5.675, 8.893, 15.102], [8.57, 6.641, 19.163], [6.187, 0.554, 19.69], [0.78, 8.14, 13.509], [6.516, 6.349, 20.956], [7.021, 8.556, 20.064], [5.808, 4.673, 15.257], [8.351, 7.3, 20.571], [6.266, 9.134, 16.636], [1.377, 8.298, 15.163], [8.543, 5.626, 15.214], [3.492, 4.753, 16.814]]}, "run_times": ["melt and quench of 2 cells with the learned potential PET-MAD, 64 runs (174 atoms): 2,580 to 5,944 s each on 4 vCPUs (AMD EPYC, Intel Xeon).", "r²SCAN relaxation, 127 runs (174 atoms): 127 to 1,290 s each on 16 vCPUs (AMD EPYC, Intel Xeon).", "HSE06 single point, 4 runs (174 atoms): 1,443 to 2,003 s each on 16 vCPUs (Intel Xeon)."]}